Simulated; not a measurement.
{"formula": "Cu2Si", "space_group": "Immm", "property": "Bader charges", "method": {"name": "r²SCAN, with Bader's analysis of the density", "program": "our DFT code", "known_error": "In our tests on over 100 crystals, our DFT code's and VASP's mean charges of an element differed by 0.01 e in the median, and by about 0.3 e at most, in perchlorates, where our DFT code's match a calculation with all the electrons."}, "notes": ["A Bader charge is not an oxidation state: in a salt it's usually smaller, and in an alloy it also counts how the atoms share the space.", "Our own script averages the atoms' charges, and gives any maximum of the density on a bond between two like atoms of a non-metal or metalloid to those atoms.", "Electrons between the atoms, as in an electride, count as an atom's unless the density has a maximum there."], "values": {"mean_charges_e": {"Cu": -0.02, "Si": 0.04}, "mean_basin_volumes_Å3": {"Cu": 11.2, "Si": 13.4}}, "structure": {"cell": {"a": 2.734, "b": 3.537, "c": 7.402}, "sites": [["Cu", "4i", 0, 0, 0.3329], ["Si", "2a", 0, 0, 0]], "relaxed_in": "r²SCAN", "starting_structure": "a calculated one from the Alexandria database"}, "ground_state": {"method": "r²SCAN", "program": "our DFT code", "energy_above_hull_meV_per_atom": 101, "magnetic_order": "none"}, "run_times": {"this_property": ["Our DFT code, r²SCAN single point with Bader charges (3 atoms, 6,000 k-points): 26 s on 4 vCPUs (AMD EPYC)."]}}